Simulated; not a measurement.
{"material": "amorphous Al₉₀Si₁₀ oxide", "family": "amorphous high-κ oxides", "design": {"base": "Al", "second": "Si", "second_percent": 10, "third": null, "third_percent": 0, "fourth": null, "fourth_percent": 0, "nitrogen": 0}, "nominal_atomic_percent": {"Al": 35.29, "O": 60.78, "Si": 3.92}, "method": "One cell of this glass, which learned potentials quenched from the melt and DFT then relaxed. One cell's values scatter about the glass's. Springs kept the hot anions from pairing. So fast a quench leaves more disorder than a real glass has, and the composition may really crystallise or unmix. VASP then calculated the cells in r²SCAN+rVV10 at one k-point, without spin. A learned potential proposes how the ions follow a strain or a field, and directions in which it slides are pinned. That can leave one cell's modulus a fifth too high. The moduli are Voigt's averages, an upper bound. Neighbours are counted within 1.32 times the cation's usual distance to its three nearest anions, and their means are over the cations. The mean bond length averages each kind of bond's median. The formation energy is from the elements' crystals and molecules, with no correction. The electrons' responses are plain r²SCAN's. The spectrum is of independent electrons on a finer mesh, with the empty bands raised by HSE06's shift. Tauc's line is fitted where α is 30,000 to 200,000 per cm, and no gap is given where it ends well below the cells' lowest transitions. The index is at 633 nm, from ε∞ in a finite field, with that spectrum's dispersion.", "check_against_measurements": {"summary": "Against measurements on dense films and bulk glasses of oxides and oxynitrides, this method's mean error, and its root-mean-square error in a change, were: density 1% low and 5% (45 cases); Young's modulus 18% low and 21% (29 cases); index 1% high and 3% (34 cases); dielectric constant κ 3% low and 37% (76 cases); Tauc gap 13% low and 23% (31 cases, and 1 with no value). Over amorphous materials of all sorts, they were 1% high and 2% for 50 bond lengths, and 1% high and 13% for 53 coordination numbers. No formation energy or thermal conductivity was compared.", "properties": {"density": {"bar": "met", "least_change_taken_as_resolved": "12%"}, "Young's modulus": {"bar": "missed, with an error in a change of 21% (23% among films), against a bar of 11% and 64% for predicting no change", "least_change_taken_as_resolved": "26%"}, "refractive index": {"bar": "missed, with an error in a change of 4.1% among films, against a bar of 3.5% and 19% for predicting no change", "least_change_taken_as_resolved": "7%"}, "dielectric constant κ": {"bar": "missed, with an error in a change of 37% (45% among films), against a bar of 15% and 90% for predicting no change", "least_change_taken_as_resolved": "57%"}, "Tauc gap": {"bar": "missed, with an error in a change of 23%, against a bar of 9% and 39% for predicting no change", "least_change_taken_as_resolved": "26%"}, "mean bond length": {"bar": "missed, with an error in a change of 2.7% among films, against a bar of 2% and 22% for predicting no change", "least_change_taken_as_resolved": "4%"}, "mean coordination number": {"bar": "missed, with an error in a change of 13% (15% among films), against a bar of 10% and 69% for predicting no change", "least_change_taken_as_resolved": "17%"}}}, "atoms_in_the_cell": {"Al": 36, "O": 62, "Si": 4}, "density_g_per_cm3": 3.191, "youngs_modulus_gpa": 163.663, "mean_coordination": 4.525, "mean_bond_length_angstrom": 1.799, "formation_energy_ev_per_atom": -3.201, "static_dielectric_constant": 9.677, "refractive_index": 1.675, "tauc_gap_ev": 5.575, "bulk_modulus_gpa": 129.18, "shear_modulus_gpa": 63.492, "electronic_dielectric_constant": 2.766, "hse06_gap_between_levels_at_gamma_ev": 5.113, "failures": [], "structure_from_the_learned_potential": {"cubic_cell_side_angstrom": 10.268, "positions_angstrom": {"Al": [[9.213, 8.13, 0.917], [7.772, 9.717, 2.954], [7.734, 6.158, 4.172], [6.876, 3.26, 5.228], [9.169, 8.286, 7.081], [8.586, 1.976, 3.021], [5.714, 8.487, 4.299], [1.953, 5.195, 6.605], [10.173, 8.062, 3.994], [6.138, 7.363, 9.911], [1.897, 1.619, 8.448], [5.29, 1.574, 9.225], [3.77, 2.956, 6.858], [3.504, 7.492, 0.331], [4.767, 5.375, 5.18], [0.697, 2.684, 5.401], [7.845, 2.43, 8.197], [1.388, 5.956, 1.362], [5.212, 9.917, 1.386], [9.253, 5.126, 6.625], [1.131, 2.118, 0.817], [8.766, 1.037, 0.294], [6.739, 6.584, 7.411], [2.606, 4.105, 3.38], [1.221, 6.834, 8.804], [6.941, 9.717, 8.638], [5.382, 5.331, 2.152], [3.863, 7.52, 7.415], [1.035, 10.127, 6.074], [9.969, 3.888, 9.04], [8.458, 0.685, 5.896], [5.879, 4.364, 9.759], [0.886, 9.481, 9.347], [2.911, 4.186, 9.395], [9.952, 4.78, 3.796], [4.103, 2.519, 1.729]], "O": [[2.852, 6.722, 1.947], [4.272, 4.077, 2.726], [0.47, 5.296, 8.006], [4.889, 1.282, 0.671], [1.367, 0.035, 7.782], [7.118, 2.784, 3.601], [9.629, 6.448, 4.431], [2.256, 6.838, 7.243], [6.075, 9.337, 2.797], [9.808, 3.002, 3.982], [0.469, 4.521, 5.649], [8.514, 5.307, 2.674], [5.853, 9.754, 5.489], [5.21, 3.754, 5.846], [10.149, 1.23, 5.972], [1.888, 2.587, 6.844], [3.656, 9.117, 6.779], [2.152, 0.132, 4.765], [6.717, 4.599, 1.07], [6.208, 3.027, 8.726], [3.692, 2.062, 8.481], [5.479, 0.304, 7.938], [9.515, 9.644, 0.023], [1.49, 8.291, 3.347], [3.664, 8.969, 1.61], [7.78, 0.764, 1.767], [8.433, 0.478, 4.181], [7.304, 1.006, 9.372], [2.048, 8.19, 9.763], [9.262, 4.606, 0.207], [1.139, 4.936, 2.778], [9.104, 8.599, 2.623], [4.427, 7.465, 9.066], [9.383, 2.134, 9.169], [1.593, 0.758, 10.077], [8.656, 3.984, 7.8], [2.368, 2.851, 1.764], [6.398, 5.728, 8.895], [6.127, 9.162, 0.059], [7.481, 2.048, 6.447], [4.101, 1.372, 5.858], [10.261, 8.078, 8.411], [3.297, 4.511, 7.68], [5.918, 5.729, 3.808], [2.194, 5.678, 10.029], [4.086, 7.885, 4.049], [8.249, 9.802, 7.233], [7.318, 7.821, 4.472], [6.911, 8.025, 8.348], [5.119, 6.644, 0.996], [3.003, 5.124, 4.989], [1.396, 3.188, 9.515], [0.131, 6.924, 0.81], [10.196, 8.787, 5.652], [5.205, 6.612, 6.443], [9.821, 1.972, 1.517], [7.893, 4.777, 5.371], [2.27, 2.662, 4.385], [7.819, 6.964, 0.625], [4.323, 3.873, 0.145], [4.096, 1.268, 3.107], [8.437, 6.686, 6.886]], "Si": [[3.179, 1.282, 4.401], [8.201, 5.395, 1.074], [4.755, 10.222, 6.518], [2.997, 8.082, 2.886]]}}, "structure_relaxed_by_dft": {"cubic_cell_side_angstrom": 10.26, "positions_angstrom": {"Al": [[9.199, 8.121, 0.91], [7.764, 9.711, 2.951], [7.728, 6.153, 4.181], [6.864, 3.254, 5.215], [9.152, 8.28, 7.077], [8.577, 1.981, 3.014], [5.713, 8.478, 4.3], [1.955, 5.189, 6.593], [10.155, 8.053, 3.99], [6.131, 7.356, 9.894], [1.905, 1.613, 8.442], [5.293, 1.568, 9.219], [3.773, 2.958, 6.858], [3.503, 7.49, 0.331], [4.76, 5.374, 5.173], [0.695, 2.683, 5.398], [7.839, 2.426, 8.187], [1.386, 5.953, 1.362], [5.217, 9.909, 1.386], [9.248, 5.118, 6.621], [1.13, 2.114, 0.822], [8.758, 1.033, 0.291], [6.738, 6.569, 7.4], [2.606, 4.096, 3.365], [1.219, 6.825, 8.796], [6.939, 9.709, 8.637], [5.382, 5.334, 2.152], [3.859, 7.511, 7.408], [1.03, 10.116, 6.065], [9.966, 3.882, 9.029], [8.448, 0.685, 5.887], [5.869, 4.36, 9.752], [0.885, 9.473, 9.336], [2.907, 4.185, 9.391], [9.945, 4.775, 3.788], [4.108, 2.515, 1.728]], "O": [[2.849, 6.722, 1.945], [4.274, 4.077, 2.718], [0.471, 5.286, 8.005], [4.888, 1.277, 0.672], [1.364, 0.035, 7.772], [7.104, 2.78, 3.588], [9.623, 6.438, 4.429], [2.254, 6.83, 7.235], [6.071, 9.322, 2.795], [9.799, 3.0, 3.979], [0.469, 4.519, 5.648], [8.506, 5.313, 2.673], [5.854, 9.761, 5.472], [5.203, 3.752, 5.84], [10.139, 1.23, 5.97], [1.883, 2.591, 6.845], [3.66, 9.106, 6.773], [2.152, 0.135, 4.764], [6.709, 4.596, 1.067], [6.204, 3.026, 8.719], [3.693, 2.054, 8.475], [5.483, 0.304, 7.931], [9.507, 9.632, 0.018], [1.48, 8.289, 3.343], [3.665, 8.966, 1.608], [7.765, 0.762, 1.76], [8.439, 0.48, 4.17], [7.297, 1.011, 9.366], [2.043, 8.184, 9.76], [9.255, 4.587, 0.208], [1.14, 4.93, 2.772], [9.089, 8.587, 2.617], [4.421, 7.466, 9.057], [9.38, 2.128, 9.16], [1.587, 0.756, 10.069], [8.65, 3.976, 7.792], [2.368, 2.841, 1.771], [6.39, 5.725, 8.888], [6.128, 9.152, 0.056], [7.47, 2.047, 6.435], [4.097, 1.375, 5.861], [10.252, 8.069, 8.401], [3.295, 4.509, 7.679], [5.912, 5.731, 3.808], [2.196, 5.679, 10.022], [4.081, 7.886, 4.053], [8.242, 9.802, 7.231], [7.313, 7.812, 4.489], [6.899, 8.021, 8.325], [5.114, 6.637, 0.99], [3.0, 5.12, 4.981], [1.399, 3.185, 9.515], [0.119, 6.908, 0.814], [10.174, 8.781, 5.647], [5.196, 6.603, 6.443], [9.81, 1.969, 1.519], [7.882, 4.765, 5.37], [2.269, 2.667, 4.39], [7.808, 6.958, 0.613], [4.315, 3.859, 0.143], [4.105, 1.277, 3.112], [8.436, 6.675, 6.882]], "Si": [[3.179, 1.288, 4.402], [8.197, 5.39, 1.071], [4.758, 10.217, 6.512], [2.991, 8.082, 2.887]]}}, "run_times": ["melt and quench on the learned potential PET-MAD-S 1.6 (with VASP's single points, to correct its pressure), 6 runs (102 atoms): 6,666 to 7,179 s each on 4 vCPUs (AMD EPYC).", "r²SCAN+rVV10 relaxation in VASP, 6 runs (102 atoms): 213 to 382 s each on 16 vCPUs (AMD EPYC).", "r²SCAN response to a field in VASP, 4 runs (102 atoms): 544 to 896 s each on 16 vCPUs (AMD EPYC).", "r²SCAN+rVV10 force constants in VASP, 4 runs (102 atoms): 248 to 626 s each on 16 vCPUs (AMD EPYC, Intel Xeon).", "r²SCAN+rVV10 elastic constants in VASP, 6 runs (102 atoms): 516 to 923 s each on 16 vCPUs (AMD EPYC, Intel Xeon).", "HSE06 levels in VASP, 4 runs (102 atoms): 75 to 307 s each on 16 vCPUs (AMD EPYC, Intel Xeon).", "r²SCAN optical spectrum in VASP, 4 runs (102 atoms): 238 to 751 s each on 16 vCPUs (AMD EPYC, Intel Xeon)."]}